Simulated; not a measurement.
{"property": "capture of carriers at a defect's level", "host": "β-Ga₂O₃", "formula": "Ga2O3", "space_group": "C2/m", "defect": "In on a site of Ga next to a vacancy of Ga", "symbol": "In_Ga–v_Ga", "level": "(+1/0)", "lies_on": "site 1 of Ga's 2 kinds (4 O at a mean 1.84 Å in the crystal) and site 2 of Ga's 2 kinds (6 O at a mean 2.00 Å in the crystal)", "method": "Every value is calculated by DFT, and not measured, in our plane-wave PAW DFT code. Each is under its method's name: the screened hybrid HSE06; DD-r²SCAN, which is r²SCAN with a share of 1/ε∞ = 0.265 of unscreened exact exchange; the middle-range hybrid HISS; or plain r²SCAN, whose gap is too narrow. The cell has 170 sites, on r²SCAN's lattice, with one mean-value k-point and smooth cutoffs centred on 510 eV (HSE06 and HISS) and 540 eV (DD-r²SCAN and r²SCAN). Each charge's start came from a search of many sites, shapes and spins in r²SCAN and HSE06, on an earlier build. HSE06 relaxed those starts. To find two states that a downhill path joins, one charge's structure is then given the other charge and relaxed. Each method relaxed both states at those spins, and followed each along the line through the minima, with closed shells kept unpolarised. Lower electronic states were searched for at both minima's structures, and not at the other points. The points take a looser SCF tolerance than the default, which moved a test's energy by under 0.2 meV. Where the carrier leaves its orbital on the defect, the difference of the two curves is extended as a straight line. Levels have Kumagai and Oba's correction (Phys. Rev. B 89, 195205), and count from that method's own band edges. The ions beyond the cell are added, as a second vibration that a point charge displaces, to the relaxation energies, Huang–Rhys factors, light, barriers and cross-sections. Cross-sections follow Alkauskas, Yan and Van de Walle (Phys. Rev. B 90, 075202), on each method's anharmonic curves. All take HSE06's electron–phonon coupling with the bands within 26 meV of the edge, uncorrected for the cell's charge, and a point charge's Sommerfeld factor at HSE06's harmonic mean mass. That analysis is by our own code. There is no spin–orbit coupling, dispersion term, vibrational entropy or narrowing of the gap by vibrations.", "lab_check": {"result": "This kind missed most of the marks that were set before it was compared with measurements. Only its levels passed. The figures are HSE06's, mostly for Si, Ge and GaN, and no gate oxide or silicon nitride was checked.", "levels": "Passed in HSE06 and DD-r²SCAN, and missed in the other two. 55 of 57 were found, and missed by 0.13 eV on average (10% of the gap), and by up to 0.67. DD-r²SCAN's missed by 0.13, HISS's by 0.18 and r²SCAN's by 0.28. Differences within a host missed by 0.14 eV, which is 90% of their mean size, though those over 0.2 eV had the right sign in 93% of pairs. The only three in oxides (Ga₂O₃ and ZnO) were all about 0.4 eV too shallow (34 to 71% of their depth). HSE06's gaps of GaN and AlN are 8% too narrow, and the other hybrids' 5 to 16% too wide. Oxides' gaps may be further off.", "relaxation_energies": "Missed. 20 were too large by 0.17 eV on average (53% of the measured mean), as an offset and not a factor, and the other hybrids' were larger still. In GaN about 0.07 eV of that comes from how the measured ones are defined. Changes within a host were good to 28%, and those over 0.1 eV had the right sign in 96% of pairs. Ten phonon energies were 37% too low, largely as they leave out the ions beyond the cell.", "light": "Missed. All 16 energies were too low, by 0.45 eV on average (17%; DD-r²SCAN's missed by 12% and HISS's by 11%) and by up to 1.3 in ZnO, though changes over 0.2 eV within a host all had the right sign. Ten widths in GaN were within 11% on average, but their order was unreliable.", "cross_sections": "Missed badly. 30 of 44 got a value. The 16 that release under three times their relaxation energy were off by a median factor of 10, and by up to 10⁵. The other 14 were off by a median factor of about 6,000, and by up to 10¹⁰ or more, nearly all too low, as were all 7 at attractive centres.", "barriers": "Missed. The cross-sections' own had a value for only 11, which missed by 0.02 eV on average, or as much as their size. Of the 16 classical barriers on the curves, 8 were under 0.1 eV, and the rest were 0.12 to 2.3 eV. So a high barrier or a small cross-section here doesn't show that the real capture is slow."}, "known_error": "A random sample, of 69 levels of 25 defects, was repeated in HSE06 in a cell about twice as large, at one k-point. In gaps over 2 eV the levels moved by 0.3% of the gap on average, the relaxation energies by 1.5% of their mean and the barriers by 5% of theirs. In narrower gaps those were 1.3%, 7% and 27%, the last mostly in a few cases. Cross-sections typically moved under twofold, but at worst by over 10⁵ (in Ge). By the later, fuller set of those repeats, about one in nine distances between the minima, and one in seven Huang–Rhys factors, moved by 10% or more. Searching 26 crossings in all coordinates changed their barriers by about 20% of their mean, and lowered 5 by over 0.1 eV. In a small cell, VASP's HSE06 repeated 172 sums of the two relaxation energies to 0.3% of their mean in the wider gaps, and to 0.5% in the narrower. In one more it ended in another electronic state, and was 55% higher. A barrier that rests on an extended curve is rough. Searching 61 defects again, with three times the random moves, found a lower state at 7 of their 183 stable charges (4%).", "definitions": "Q is the mass-weighted distance along the straight line from the higher charge's minimum (x = 0) to the lower's (x = 1). A charge's relaxation energy is its energy at the other's structure above its own minimum. Its phonon energy is from the cell's curvature along Q about that minimum, and its Huang–Rhys factor counts the phonons in its relaxation. A barrier on the curves is the least classical energy at which the two states meet, with the carrier at its band's edge. Tunnelling or a crossing off the line can make a real activation energy far lower, and a repulsive centre's field adds to it. Marcus's is (released − λ)²/4λ, for the mean relaxation energy λ, where the two are within twofold. A capture is inverted if it releases more than the final charge's relaxation energy. Light's energies are vertical ones, between the level and that band's edge. They're given where they lie in the gap and both charges keep the carrier on the defect, and don't show that it glows. A width is at half height, for a Gaussian. It takes one vibration along the line for all those in the cell, and so is narrower than they would give wherever soft and stiff ones both take part. A cross-section is for direct capture by many phonons alone, into one final structure, and is the coefficient over √(3kT/m), with the density-of-states mass. It leaves out capture through excited or hydrogen-like states, other vibrations, Auger capture and light, so a real one can be far larger. The carrier is taken to be in its band, though many oxides trap holes by themselves. A host's atom between the sites, with an empty site beside it, has sometimes just swung aside by about 1 Å, with its bonds whole. A small v is a vacancy.", "notes_with_values_in_HSE06_unless_they_name_another_method": ["In this host HSE06 traps a hole with no defect, about 0.24 eV from its band's edge. So a defect binds one only by as much as its level is deeper than that.", "Some of these results are doubtful; see the notes after them."], "band_gap_eV": {"HSE06": 4.21, "DD-r²SCAN": 5.54, "HISS": 5.39, "r²SCAN": 3.02}, "level_above_valence_band_eV": {"HSE06": 0.55, "DD-r²SCAN": 1.28, "HISS": 1.1, "r²SCAN": -0.11}, "distance_between_the_minima_u½Å": {"HSE06": 2.73, "DD-r²SCAN": 2.93, "HISS": 3.09, "r²SCAN": 2.23}, "longest_move_of_an_atom_Å": {"HSE06": 0.24, "DD-r²SCAN": 0.22, "HISS": 0.2, "r²SCAN": 0.18}, "part_of_each_relaxation_energy_from_ions_beyond_the_cell_eV": 0.3, "states": [{"charge": 1, "net_spin_μB": 2, "structure_in_HSE06": "One Ga lies between the sites, with 6 O at 1.93 to 1.96 Å. One In lies on a 6-fold site of Ga, with 6 O at 2.07 to 2.23 Å. A 4-fold site of Ga is empty, 1.88 Å from the Ga and 3.16 Å from the In. A 4-fold site of Ga is empty, 1.73 Å from the Ga and 5.30 Å from the In. The two empty sites are 3.61 Å apart. Those two atoms are 4.03 Å apart.", "relaxation_is_a_rough_one_from_an_extended_curve_in": "HSE06 and r²SCAN", "relaxation_energy_eV": {"HSE06": 1.03, "DD-r²SCAN": 1.22, "HISS": 1.35, "r²SCAN": 0.54}, "phonon_energy_meV": {"HSE06": 32, "DD-r²SCAN": 32, "HISS": 31, "r²SCAN": 24}, "Huang_Rhys_factor": {"HSE06": 27.0, "DD-r²SCAN": 33.0, "HISS": 38.0, "r²SCAN": 14.0}}, {"charge": 0, "net_spin_μB": 3, "structure_in_HSE06": "One Ga lies between the sites, with 6 O at 1.90 to 2.04 Å. One In lies on a 6-fold site of Ga, with 6 O at 2.07 to 2.23 Å. A 4-fold site of Ga is empty, 1.88 Å from the Ga and 3.15 Å from the In. A 4-fold site of Ga is empty, 1.75 Å from the Ga and 5.28 Å from the In. The two empty sites are 3.61 Å apart. Those two atoms are 4.01 Å apart.", "relaxation_energy_eV": {"DD-r²SCAN": 1.54, "HISS": 1.63, "r²SCAN": 0.69}, "phonon_energy_meV": {"HSE06": 35, "DD-r²SCAN": 37, "HISS": 36, "r²SCAN": 32}, "Huang_Rhys_factor": {"HSE06": 32.0, "DD-r²SCAN": 38.0, "HISS": 40.0, "r²SCAN": 16.0}}], "electron_capture": {"reaction": "In_Ga–v_Ga(+1) + e⁻ → In_Ga–v_Ga(0)", "centre": "attractive", "energy_released_eV": {"HSE06": 3.66, "DD-r²SCAN": 4.26, "HISS": 4.29, "r²SCAN": 3.13}, "barrier_rests_on_an_extended_curve_in": "HSE06, DD-r²SCAN, HISS and r²SCAN", "barrier_on_the_curves_eV": {"HSE06": "0.5 to 1.0, by whether the extension is straight or follows the carrier's eigenvalue, whose 0.5 is usually the nearer", "DD-r²SCAN": "0.9 to 1.2, by whether the extension is straight or follows the carrier's eigenvalue, whose 0.9 is usually the nearer", "r²SCAN": "0.6 to over 2.5, by whether the extension is straight or follows the carrier's eigenvalue"}, "Marcus's_barrier_eV": {"HSE06": 1.35, "DD-r²SCAN": 1.5, "HISS": 1.31, "r²SCAN": "over 2.5"}, "emitted_light_eV": {"HSE06": 2.37, "DD-r²SCAN": 2.72, "HISS": 2.66, "r²SCAN": 2.44}, "its_width_at_0_K_eV": {"DD-r²SCAN": 0.59, "HISS": 0.61, "r²SCAN": 0.41}, "absorbed_light_that_frees_the_carrier_eV": {"DD-r²SCAN": 5.48}, "no_cross_section": "No usable electron–phonon coupling was obtained."}, "hole_capture": {"reaction": "In_Ga–v_Ga(0) + h⁺ → In_Ga–v_Ga(+1)", "centre": "neutral", "energy_released_eV": {"HSE06": 0.55, "DD-r²SCAN": 1.28, "HISS": 1.1, "r²SCAN": -0.11}, "barrier_rests_on_an_extended_curve_in": "HSE06, DD-r²SCAN, HISS and r²SCAN", "barrier_on_the_curves_eV": {"HSE06": 0.07, "DD-r²SCAN": 0.0, "HISS": 0.02}, "Marcus's_barrier_eV": {"HSE06": 0.08, "DD-r²SCAN": 0.0, "HISS": 0.03, "r²SCAN": 0.21}, "emitted_light_eV": {"DD-r²SCAN": 0.06}, "absorbed_light_that_frees_the_carrier_eV": {"HSE06": 1.84, "DD-r²SCAN": 2.82, "HISS": 2.73, "r²SCAN": 0.58}, "no_cross_section": "No usable electron–phonon coupling was obtained."}, "agreement_between_methods": {"the_level_lies": {"in the gap's lower half": "HSE06, DD-r²SCAN and HISS", "outside the gap": "r²SCAN"}, "the_electron's_capture_is": {"inverted": "HSE06, DD-r²SCAN, HISS and r²SCAN"}, "the_hole's_capture_is": {"not inverted": "HSE06, HISS and r²SCAN", "inverted": "DD-r²SCAN"}, "range_of_λ_among_the_hybrids_as_percent_of_its_mean": 24}, "atoms_in_HSE06": {"orbital_that_takes_the_carrier": "By Löwdin's projections at x = 0.5 and one k-point, which can make like atoms differ, it has 43% on O6 (mostly p) and 40% on O3 (mostly p), and 2% on the half of the atoms that is furthest from the defect.", "bonds_and_near_distances_that_change_most_Å_from_+1_to_0": ["O3–O6 2.36 → 2.78", "O4–O3 3.100 → 2.986", "O6–O5 3.063 → 2.958", "O1–O3 3.088 → 2.983", "O6–Ga2 2.021 → 1.922", "Ga3–O3 2.019 → 1.928", "O5–Ga1 1.956 → 2.037", "Ga1–O4 1.930 → 2.006", "Ga4–O6 1.879 → 1.828", "O6–Ga1 1.954 → 1.910"], "shortest_distances_between_a_vacancy's_neighbours_Å": ["O–O 2.86 → 2.85 (2.96 in the perfect crystal)", "O–O 2.86 → 2.94 (2.96 in the perfect crystal)", "O–O 2.92 → 2.89 (2.96 in the perfect crystal)", "O–O 2.91 → 3.00 (2.96 in the perfect crystal)", "O–O 3.06 → 2.96 (3.04 in the perfect crystal)", "O–O 3.09 → 2.98 (2.95 in the perfect crystal)"], "columns": "atom | place at x = 0, in Å from the defect's middle | move to x = 1, in Å | moments at x = 0 and 1, in μB | Bader charges likewise", "nearest_atoms": ["In1 | -2.87 0.00 -0.85 | 0.01 -0.01 0.01 | 0.00 0.00 | 2.03 2.02", "Ga1 | 0.98 0.00 0.33 | 0.00 -0.15 -0.01 | 0.00 0.00 | 2.08 2.07", "O1 | 2.07 -0.01 3.71 | 0.08 -0.01 0.04 | 0.89 0.88 | -0.72 -0.72", "O2 | -0.22 0.00 -3.20 | -0.06 0.00 -0.04 | 0.89 0.88 | -0.72 -0.73", "O3 | 0.67 -1.55 1.43 | -0.06 0.09 0.21 | -0.44 0.02 | -1.06 -1.33", "O4 | 0.66 1.55 1.43 | 0.01 -0.03 -0.04 | 0.44 0.44 | -1.06 -1.06", "O5 | 1.24 1.53 -0.86 | 0.00 -0.02 0.02 | 0.49 0.50 | -1.02 -1.02", "O6 | 1.24 -1.53 -0.86 | 0.06 0.09 -0.19 | -0.48 0.01 | -1.03 -1.33", "O7 | -0.96 0.00 0.13 | -0.01 -0.01 0.00 | 0.00 0.00 | -1.34 -1.35", "O8 | 2.94 0.00 0.47 | 0.02 0.00 0.00 | 0.00 0.00 | -1.35 -1.35", "O9 | -2.58 1.68 -2.03 | -0.01 0.00 0.00 | 0.00 0.00 | -1.32 -1.33", "O10 | -2.58 -1.68 -2.02 | 0.00 0.00 0.00 | 0.00 0.00 | -1.32 -1.33", "O11 | -4.97 0.00 -1.15 | 0.01 0.00 0.00 | 0.00 0.00 | -1.33 -1.33", "O12 | -3.17 1.60 0.66 | 0.01 0.01 0.00 | 0.00 0.00 | -1.34 -1.35", "Ga2 | 3.26 -1.52 -0.81 | -0.04 0.01 -0.05 | 0.00 0.00 | 2.04 2.03", "Ga3 | -1.35 -1.53 1.37 | 0.05 0.00 0.05 | 0.00 0.00 | 2.04 2.03", "Ga4 | 0.18 -3.00 -1.38 | 0.07 0.09 0.01 | -0.01 0.00 | 2.00 1.99", "O13 | 3.50 0.00 -2.00 | 0.08 0.03 -0.02 | 0.00 0.01 | -1.33 -1.34"]}, "curves_in_HSE06": {"columns": "x | Q in u½Å | the cell's energy in eV above its own minimum, of In_Ga–v_Ga(+1) | of In_Ga–v_Ga(0). Brackets mark a point that the curve leaves out, as one charge's electrons are changing their state there or before it, and a dash one that wasn't obtained.", "points": ["-1.71 | -4.68 | (1.216) | (4.800)", "-1.12 | -3.06 | (1.391) | (2.453)", "-0.77 | -2.10 | 0.626 | (1.685)", "-0.40 | -1.10 | 0.162 | (1.257)", "0.00 | 0.00 | 0.000 | (0.996)", "0.25 | 0.68 | 0.055 | 0.625", "0.50 | 1.36 | 0.207 | 0.280", "0.75 | 2.05 | 0.428 | 0.069", "1.00 | 2.73 | (0.619) | 0.000", "1.35 | 3.69 | (0.776) | 0.137", "1.74 | 4.75 | – | 0.595", "2.14 | 5.85 | – | 1.395", "2.57 | 7.01 | – | 2.595"]}, "host_crystal": {"primitive_cell_Å": ["0.0000 3.0398 0.0000", "-1.3888 0.0000 5.6410", "6.1283 -1.5199 0.0022"], "supercell_matrix": [[-2, -2, -1], [-4, 1, 0], [1, -1, -2]], "nearest_image_Å": 12.6, "means_over_directions_in_r²SCAN": {"optical_permittivity": 3.78, "static_permittivity": 11.0, "mean_longitudinal_optical_phonon_meV": 80}, "masses_of_one_band_and_valley_in_HSE06": {"electron": {"density_of_states": 0.27, "harmonic_mean": 0.27}, "hole": {"density_of_states": 3.7, "harmonic_mean": 3.6}}}, "notes_on_the_results": {"notes_with_values_in_HSE06_unless_they_name_another_method": ["This In_Ga–v_Ga(+1) lies 0.23 eV above the lowest that was found at that charge, which has a net spin of 0 μB against this one's 2. The level between the two charges' lowest states is at 0.78 eV from the valence band's edge.", "The search for starts, in HSE06 or r²SCAN, met a state well under its own lowest In_Ga–v_Ga(+1), at this charge or another, in which the host had rearranged further or another defect had formed. That state wasn't taken as a start.", "In_Ga–v_Ga(+1) has opposed moments, and may be a broken-symmetry stand-in for its true spin state.", "The search for starts, in HSE06 or r²SCAN, met a state well under its own lowest In_Ga–v_Ga(0), at this charge or another, in which the host had rearranged further or another defect had formed. That state wasn't taken as a start.", "In the search for starts In_Ga–v_Ga(0) had another spin within 0.1 eV, so its spin is undecided.", "In the search for starts this pair at +1 lay above its separated parts at every Fermi level, so there it isn't bound, and would last only while they can't move.", "One carrier changes the net spin by only 1 μB, so no single capture joins the two charges' lowest states.", "In HSE06, DD-r²SCAN, HISS and r²SCAN In_Ga–v_Ga(0) changes its electronic state on the way to the conduction band, probably as its remaining hole hops to the carrier's atom. Its curve is extended from before that change.", "In HSE06 the curves leave out one or more points at or between the minima, from where the energy or slope breaks from their trend, so barriers beyond that are less sure.", "In DD-r²SCAN and HISS the carrier changes its orbital on the defect between the minima. The curves keep to one orbital, so barriers beyond that change are less sure.", "In r²SCAN the level lies outside the gap, so one of the two charges would give up its carrier to a band."]}, "run_times": ["HSE06 relaxation and search for lower electronic states in our DFT code, 4 runs (169 atoms): 39 to 57 s each on one H100.", "HSE06 in our DFT code: both charges' relaxations, the points of both curves, and the searches for lower electronic states (169 atoms): 365 s on one H100.", "HSE06 relaxation of the perfect supercell, and band edges in the primitive cell, in our DFT code (170 atoms): 19 s on one H200.", "HSE06 electron–phonon couplings with the band edges in our DFT code (169 atoms): 226 s on one H100.", "DD-r²SCAN in our DFT code: both charges' relaxations, the points of both curves, and the searches for lower electronic states (169 atoms): 485 s on one H100.", "DD-r²SCAN relaxation of the perfect supercell, and band edges in the primitive cell, in our DFT code (170 atoms): 17 s on one H200.", "HISS in our DFT code: both charges' relaxations, the points of both curves, and the searches for lower electronic states (169 atoms): 440 s on one H100.", "HISS relaxation of the perfect supercell, and band edges in the primitive cell, in our DFT code (170 atoms): 51 s on one H200.", "r²SCAN in our DFT code: both charges' relaxations, the points of both curves, and the searches for lower electronic states (169 atoms): 1,277 s on 32 vCPUs (Intel Xeon 6975P-C).", "r²SCAN relaxation of the perfect supercell, and band edges in the primitive cell, in our DFT code (170 atoms): 20 s on 32 vCPUs (AMD EPYC)."]}